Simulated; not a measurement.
{"formula": "YbTe", "space_group": "Fm-3m", "property": "relaxed structure and ground state", "method": {"name": "PBE0", "program": "our DFT code", "in_general": "The crystal is relaxed with density functional theory in our DFT code, a plane-wave PAW code, using PBE0, a hybrid functional with a quarter of exact exchange, with spin. DFT starts from a learned potential's guess (PET-MAD or PET-OMat) where that lies near the starting structure, and from the starting structure too where the guess goes far. A few collinear magnetic orders are tried wherever a moment survives, and the relaxation keeps the starting symmetry unless such an order lowers it. All this is at 0 K, for perfectly ordered crystals, without zero-point energy, spin–orbit coupling, a Hubbard U or long-range dispersion forces. Here r²SCAN relaxes each crystal first and searches its magnetic orders. PBE0 then relaxes it again on a coarser k-mesh, and its energy is corrected to the usual mesh by the change that r²SCAN shows between the two. In HSE06, where we tested it, that leaves an error of about 2 meV per atom in an insulator, and up to 20 in a metal. Where both functionals give a crystal no moments and a gap of over 0.15 eV, and r²SCAN shows that the coarser mesh displaces its structure, that is corrected in the same way.", "caveats": ["Spin–orbit coupling, which is left out, may narrow this gap. In our tests on 257 tellurides, pooled over methods from PBE and r²SCAN to hybrids and G₀W₀, it took 0.2 eV off the gap in the median, and up to 0.6.", "With divalent ytterbium a hybrid's gap can depend on the code. In HSE06, on the same structures of YbS, YbSe and YbTe, VASP's gap was narrower than that of our DFT code by 12 to 17%, which is about 0.1 eV. In those DFT code is probably nearer to HSE06's own result, since its all-electron and PAW gaps differed by 1% in YbSe, though no independent code has confirmed that. YbB₆ went the other way, with a small gap in VASP and none in our DFT code."]}, "notes": ["Yb's 4f electrons are in the valence. Functionals often place such levels poorly, and we haven't tested PBE0 on them."], "values": {"volume_Å3_per_atom": 32.77, "density_g_per_cm3": 7.62, "formation_energy_eV_per_atom": -1.826, "band_gap_eV": 2.04, "least_direct_gap_eV": 2.46, "magnetic_order": "none"}, "structure": {"cell": {"a": 6.4}, "sites": [["Yb", "4a", 0, 0, 0], ["Te", "4b", 0.5, 0.5, 0.5]], "relaxed_in": "PBE0", "starting_structure": "a measured one from the Crystallography Open Database", "before_relaxation": {"space_group": "Fm-3m", "cell": {"a": 6.366}, "sites": [["Yb", "4a", 0, 0, 0], ["Te", "4b", 0.5, 0.5, 0.5]]}}, "measured": ["Measured at an unlisted temperature: a = 6.366 Å (Colloques Internationaux du Centre National de la Recherche Scientifique 157, 397, 1967; COD 1540129). The relaxed volume is 1.6% larger."], "notes_on_the_results": {"notes": ["Relaxed YbTe: space group Fm-3m, 2 atoms in the primitive cell, 32.77 Å³ per atom, 7.62 g/cm³", "Neighbours: Yb has 6 Te at 3.20 Å [YbTe₆ octahedron]. Te has 6 Yb at 3.20 Å.", "Formation energy: −1.826 eV per atom, from fcc Yb (space group Fm-3m) and trigonal Te (space group P3_121).", "Magnetism: no moments. No lower state with moments came from a search in r²SCAN.", "PBE0 began from r²SCAN's result, and ran on a coarser k-mesh. r²SCAN makes this crystal a metal, unlike PBE0, so it can't correct the energy for that mesh, which may leave it off by up to about 20 meV per atom.", "r²SCAN had relaxed the crystal to 30.89 Å³ per atom.", "Band gap (PBE0): 2.04 eV, indirect, from Γ to X. The least direct gap is 2.46 eV, at X. Spin–orbit coupling, which is left out, may narrow this gap. In our tests on 257 tellurides, pooled over methods from PBE and r²SCAN to hybrids and G₀W₀, it took 0.2 eV off the gap in the median, and up to 0.6. On this structure r²SCAN has no gap."]}, "run_times": {"this_calculation": ["Our DFT code, r²SCAN single point, 6 runs (2 atoms): from 3 s (5×5×5 k-mesh, spin-polarised) to 7 s (1,024 k-points, spin-polarised, light settings) on 4 vCPUs (Intel Xeon), summing to 28 s.", "Our DFT code, r²SCAN relaxation, 2 runs (2 atoms): 12 s (11×11×11 k-mesh, 6 steps) and 35 s (15×15×15 k-mesh, 2 steps) on 4 vCPUs (Intel Xeon).", "Our DFT code, PBE0 relaxation (2 atoms, 9×9×9 k-mesh, 4 steps): 4.2 min on 16 vCPUs (Intel Xeon).", "Our DFT code, r²SCAN single point with band energies, 3 runs (2 atoms, 9×9×9 k-mesh): from 2 s (bands at 11 k-points) to 14 s (bands at 132 k-points) on 4 vCPUs (Intel Xeon), summing to 23 s.", "Our DFT code, PBE0 single point (2 atoms, 6×6×6 k-mesh): 7 s on 16 vCPUs (Intel Xeon).", "Our DFT code, PBE0 single point with band energies (2 atoms, 6×6×6 k-mesh, bands at 1 k-point): 11 s on 16 vCPUs (Intel Xeon).", "Together these used 79 vCPU-minutes."]}}